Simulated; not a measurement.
{"formula": "Ca2EuIrO6", "space_group": "R-3", "property": "band gap", "method": {"name": "HSE06, without phonons or spin–orbit coupling", "program": "dft", "known_error": "In our one test on a magnet of a 4d or 5d metal HSE06's gap was about 2 eV wider than the measured one, and in 44 magnetic insulators of 3d metals it missed by 0.7 eV on average."}, "notes": ["The least direct gap is taken within one spin.", "HSE06's band edges were sought on its k-mesh, at points where the ground state's bands lie at or near their edges, and where its own levels pointed to a narrower gap. So a place that symmetry doesn't fix is usually taken from those bands, and is only rough.", "HSE06 with spin–orbit coupling isn't set up here for magnets.", "Spin–orbit coupling, which is left out, splits a partly filled f shell, and may change this gap markedly.", "Coordinates of k are in the reciprocal axes of the conventional cell.", "The remaining notes are on the crystal's structure and ground state.", "r²SCAN can make the volume of a compound of divalent Eu 5% too small. It also binds trivalent Eu too weakly, by about 0.6 eV for each Eu atom beyond its usual error, in our test against measurement.", "The magnetic orders were compared without spin–orbit coupling, which is strong on Ir, and can change which is lowest.", "r²SCAN can give a metal moments that are too large, or that the real one lacks, and can choose the wrong order."], "caution": "Some of these results are doubtful; see the notes after them.", "structure": {"cell": {"a": 5.832, "c": 13.687}, "sites": [["Ca", "6c", 0, 0, 0.2739], ["Eu", "3a", 0, 0, 0], ["Ir", "3b", 0, 0, 0.5], ["O", "18f", 0.0401, 0.2909, 0.5834]], "relaxed_in": "r²SCAN", "starting_structure": "a calculated one, made by putting other elements into a structure from the Materials Project or the Crystallography Open Database and relaxing it with the learned potential PET-OMat"}, "values": {"band_gap_eV": 0.95, "gap_type": "indirect", "valence_top_at": "near k = (0.4, 0.2, 0.2)", "conduction_bottom_at": "Γ", "least_direct_gap_eV": 1.34, "least_direct_gap_at": "near k = (0.6, −0.2, 0.2)", "band_gap_with_spin_orbit_eV": null}, "ground_state": {"method": "r²SCAN", "program": "dft", "energy_above_hull_meV_per_atom": 61, "band_gap_eV": 0.0, "band_gap_with_spin_orbit_eV": 0.0, "magnetic_order": "ferrimagnetic"}, "notes_on_the_results": {"notes": ["Both edges belong to the majority spin.", "HSE06 can hold up moments and open a false gap in a compound of a 4d or 5d metal that is really a metal, as many ruthenates and molybdates are.", "The structure was relaxed as a metal's, since r²SCAN leaves it no gap.", "The remaining notes are on the crystal's structure and ground state.", "Its Eu has a moment of about 6 μB, which marks it as trivalent, or nearly so. The real trivalent ion has no moment in its ground state, since its orbital moment, which is left out here, cancels its spin. r²SCAN also puts its one empty majority-spin 4f level at or just above the Fermi level, which closes any real gap or makes it far too narrow.", "r²SCAN puts europium's filled 4f states too high, which often closes a gap, and then makes its magnetic order unreliable. In that functional the crystal's electrons nearly fill whole bands, so the real one may well be a semiconductor."]}, "run_times": {"this_property": ["HSE06 single point with band energies, 2 runs (10 atoms, 5×5×5 k-mesh, bands at 9 k-points, spin-polarised): 69 to 75 s each on 16 vCPUs (Intel Xeon).", "PBEsol+U single point, 6 runs (10 atoms, 3×3×3 k-mesh, spin-polarised): 4 to 7 s each on 4 vCPUs, summing to 30 s.", "PBEsol+U search for the lowest filling of the orbitals (10 atoms, 3×3×3 k-mesh, spin-polarised, light settings): 34 s on 4 vCPUs (AMD EPYC).", "Together these used 43 vCPU-minutes."]}}